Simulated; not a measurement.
{"formula": "Ba6AgAu2N", "space_group": "R3", "property": "Bader charges", "method": {"name": "r²SCAN, with Bader's analysis of the density", "program": "our DFT code", "known_error": "In our tests on over 100 crystals, our DFT code's and VASP's mean charges of an element differed by 0.01 e in the median, and by about 0.3 e at most, in perchlorates, where our DFT code's match a calculation with all the electrons."}, "notes": ["Sites are numbered by element in the order of the structure's list, and are given only where an element's atoms differ by 0.05 e or more.", "A Bader charge is not an oxidation state: in a salt it's usually smaller, and in an alloy it also counts how the atoms share the space.", "Our own script averages the atoms' charges, and gives any maximum of the density on a bond between two like atoms of a non-metal or metalloid to those atoms.", "Electrons between the atoms, as in an electride, count as an atom's unless the density has a maximum there.", "The values leave out spin–orbit coupling."], "values": {"mean_charges_e": {"Ba": 1.05, "Ag": -1.21, "Au": -1.61, "N": -1.89}, "charges_of_unlike_sites_e": {"Ba1": 1.09, "Ba2": 1.01, "Au1": -1.57, "Au2": -1.64}, "mean_basin_volumes_Å3": {"Ba": 37.7, "Ag": 47.6, "Au": 50.4, "N": 22.2}}, "structure": {"cell": {"a": 7.893, "c": 22.071}, "sites": [["Ba", "9b", 0.0074, 0.7174, 0], ["Ba", "9b", 0.0492, 0.3717, 0.5154], ["Ag", "3a", 0, 0, 0.4241], ["Au", "3a", 0, 0, 0.1102], ["Au", "3a", 0, 0, 0.5942], ["N", "3a", 0, 0, 0.9204]], "relaxed_in": "r²SCAN", "starting_structure": "a calculated one from the Alexandria database"}, "ground_state": {"method": "r²SCAN", "program": "our DFT code", "energy_above_hull_meV_per_atom": 88, "magnetic_order": "none"}, "run_times": {"this_property": ["Our DFT code, r²SCAN single point with Bader charges (10 atoms, 245 k-points): 21 s on 16 vCPUs (AMD EPYC)."]}}